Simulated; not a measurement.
{"formula": "BaGe(PO4)2", "space_group": "C2/m", "property": "point defect", "of": {"defect": "N on O's site", "site": ["O", "8j", 0.0189, 0.253, 0.3244]}, "method": {"name": "r²SCAN supercell at one k-point, searched from several starting structures in PBEsol, corrected for its size, and set against HSE06's band edges", "program": "VASP 6.6.1, with our DFT code for the band edges and the permittivity, and pydefect 0.10.1 for the correction", "known_error": "Twenty-four acceptors' levels were 0.26 eV from measured ones on average, and mostly too deep; formation energies were 0.5 eV off for Schottky and Frenkel pairs, nearly all in halides, and a like calculation of neutral oxygen vacancies was 0.8 eV off."}, "notes": ["The remaining notes are on the crystal's structure and ground state.", "The gap in r²SCAN is typically 20 to 30% too narrow, by our tests."], "caution": "Some of these results are doubtful; see the notes after them.", "structure": {"cell": {"a": 7.978, "b": 5.091, "c": 7.735, "beta": 95.07}, "sites": [["Ba", "2a", 0, 0, 0], ["Ge", "2c", 0, 0, 0.5], ["P", "4i", 0.3694, 0, 0.696], ["O", "4i", 0.2291, 0, 0.5493], ["O", "4i", 0.3174, 0, 0.8794], ["O", "8j", 0.0189, 0.253, 0.3244]], "relaxed_in": "r²SCAN", "starting_structure": "a measured one from the Crystallography Open Database"}, "values": {"host_band_gap_eV": 6.54, "stable_charges": [0, -1], "further_charges_may_be_stable": true, "transition_levels": [{"charges": "0/-1", "above_valence_band_eV": 2.72, "below_conduction_band_eV": 3.82}], "formation_energy_with_fermi_level_at_valence_band_top_eV": {"0": 2.71, "-1": 5.43}, "formation_energy_with_fermi_level_in_mid_gap_eV": 2.16, "growth_for_these_energies": {"favours_the_defect": "most", "chemical_potentials_from_elements_at_0_K_eV": {"N": -1.03, "O": -3.05}, "in_equilibrium_with": ["elemental Ge", "N₂ gas at 1000 K and 1 bar", "solid BaP₂O₆ from the Materials Project"]}, "unpaired_electrons": {"0": 1, "-1": 0}, "capture_of_a_carrier": {"charge_before": 0, "captures": "electron", "zero_phonon_line_eV": 3.82, "relaxation_energy_eV": 1.39, "mean_phonon_energy_meV": 85, "huang_rhys_factor": 16.3, "classical_barrier_to_nonradiative_capture_eV": 1.07, "emission_peak_if_radiative_eV": 2.43, "emission_width_at_300_K_eV": 0.84}}, "ground_state": {"method": "r²SCAN", "program": "our DFT code", "energy_above_hull_meV_per_atom": 0, "magnetic_order": "none"}, "notes_on_the_results": {"notes": ["Charges from +1 to −1 were calculated, in a supercell of 96 atoms whose images lie 10.6 Å apart. There, at one mean-value k-point, away from Γ, VASP relaxed ten defect structures with PBEsol, and then, with r²SCAN, the best at each charge that the defect held. A relaxation stops, often at its first step in the second functional, once it is predicted to gain under 4 meV more in the first or 8 meV in the second, and that gain is counted. One that runs out of steps may have up to 50 meV left. The size correction (after Kumagai and Oba) uses a static permittivity of 7.1 to 10.5 by axis. Of three sites it is on the one that is lowest at a charge of −1, by 0.34 and 0.71 eV in PBEsol. Its other charges were started only there, and on another site its levels may differ.", "Aligned by the mean electrostatic potential, HSE06's valence-band top lies 0.85 eV below r²SCAN's, and its conduction-band bottom 0.38 eV above r²SCAN's, whose gap is 5.31 eV with the supercell's settings. Unless it is said below, a deep level stays put while those edges move, so its depth changes by that edge's shift.", "At a charge of −1, it has 1 P at 1.56 Å and 1 Ge at 1.81 Å, where O had 1 P at 1.56 Å and 1 Ge at 1.89 Å. At a charge of 0, with one unpaired electron and 74% of the atoms' spin on one N, it has 1 P at 1.64 Å and 1 Ge at 1.92 Å, where O had 1 P at 1.56 Å and 1 Ge at 1.89 Å. At a charge of +1, it has 1 P at 1.63 Å and 1 Ge at 1.92 Å, where O had 1 P at 1.56 Å and 1 Ge at 1.89 Å.", "At a charge of 0 the defect can capture an electron from the conduction-band bottom, which frees 3.82 eV. The atoms then move, by 2.4 amu^½ Å in mass-weighted distance, and give 1.39 eV to phonons, so the emission peaks at 2.43 eV. Of that relaxation, 0.43 eV is the correction for the cell's size, mostly for the ions' polarisation beyond it. The motion and its forces are only those within the cell. By the forces that set off that motion, the phonons' mean energy is 85 meV, and so the Huang–Rhys factor is 16. That makes the band 0.81 eV wide at half its height in the cold, and 0.84 eV at 300 K. The two states' parabolas cross 1.1 eV up, which is the classical barrier to capture without light. Any error in HSE06's gap passes into these energies. Stiff modes rule the phonons' mean energy, so the Huang–Rhys factor is a lower bound. The electron is taken from its band's edge, though by this method it first traps itself in this crystal, by 1.20 eV, which would lower the zero-phonon line by as much. In our tests in GaN, this method's emission peaks were 0.15 to 0.9 eV too low.", "At a charge of +1, but for the move of the valence-band top to HSE06's, holes are bound hardly more deeply than in the perfect crystal, if at all, and may lie on the host. So that charge isn't counted. Whether a charge more positive than 0 is stable isn't known, since that turns on an energy that this method can't give.", "These numbers aren't settled, and are only for information. With the Fermi level at the valence-band top, the formation energy came out at 2.42 eV at a charge of +1. Counted from the valence-band top, the runs put the level (+1/0) at 0.29 eV.", "N₂ and O₂ are taken as no richer than at 1000 K and 1 bar, and all else is at 0 K. With the Fermi level less than 1.11 eV below the conduction-band bottom its energy is below zero, so it would form until it had pushed the Fermi level back.", "Only the nearest neighbours are listed, so longer bonds may be left out. HSE06 often makes so wide a gap too narrow, by a few tenths of an eV or, in the widest, by over 2 eV, so levels may lie further from one edge or both than is given, and one just inside the true gap may be missed. The edges' error also passes into the formation energies of charged states, and of those with a shallow or localised carrier."]}, "run_times": {"this_property": ["Our DFT code, r²SCAN single point (12 atoms, 64 k-points): 8 s on 4 vCPUs (AMD EPYC).", "Our DFT code, HSE06 single point with band energies (12 atoms, 36 k-points, bands at 2 k-points): 40 s on 16 vCPUs (AMD EPYC).", "Our DFT code, r²SCAN single point with band energies (12 atoms, 147 k-points, bands at 4 k-points): 11 s on 4 vCPUs (AMD EPYC).", "Our DFT code, r²SCAN DFPT Γ-point phonons, permittivity and Born charges with their ground state (12 atoms, 64 k-points, further k-points of its own for the field's response): 19 s on 16 vCPUs (AMD EPYC).", "pydefect, finite-size charge corrections, 12 runs: 2 to 4 s each on 4 vCPUs (Intel Xeon), summing to 35 s.", "Its runs, timed or not, include those on the perfect crystal, and any on an element, but not those behind its hull of competing phases."]}}